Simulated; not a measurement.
{"formula": "LiCoO2", "space_group": "R-3m", "property": "infrared spectrum", "method": {"name": "r²SCAN+U (U = 2.3 eV on Co), from the harmonic vibrations at Γ and the Born charges", "program": "dft", "known_error": "In our tests of r²SCAN on 200 measured infrared and Raman lines of 41 crystals, half of the frequencies were within 1.6% and nine in ten within 7%, soft ones worst, but no intensity was compared with a measurement."}, "notes": ["By symmetry, the optical modes are A1g + Eg, seen in Raman spectra alone; and 2A2u + 2Eu, seen in infrared spectra alone.", "The lines are at their harmonic, transverse frequencies. Stability away from Γ wasn't calculated. Intensities are areas, averaged over directions and for a mole of the formula as it's written. A relative one has the largest as 100, and is null where symmetry forbids the line. Brackets give the direction of the field that is absorbed. Only the main shares of the kinetic energy are given.", "The remaining notes are on the crystal's structure and ground state.", "In a compound of low-spin Fe, Co or Ni without moments, the gap in r²SCAN+U can be too wide as well as too narrow."], "values": {"infrared_active_lines": 4, "strongest_line_cm-1": 559, "its_intensity_km_per_mol": 1350, "total_intensity_km_per_mol": 2310, "highest_polar_longitudinal_frequency_cm-1": 712, "lines": [{"frequency_cm-1": 248, "symmetry": "Eu (⊥ c)", "relative_intensity": 25, "raman_active": false, "kinetic_energy": "Li 93%"}, {"frequency_cm-1": 412, "symmetry": "A2u (∥ c)", "relative_intensity": 40, "raman_active": false, "kinetic_energy": "Li 88%"}, {"frequency_cm-1": 505, "symmetry": "Eg", "relative_intensity": null, "raman_active": true, "kinetic_energy": "O 100%", "motion": "stretches Co–O"}, {"frequency_cm-1": 559, "symmetry": "Eu (⊥ c)", "relative_intensity": 100, "raman_active": false, "kinetic_energy": "O 66%, Co 34%", "motion": "stretches Co–O"}, {"frequency_cm-1": 613, "symmetry": "A1g", "relative_intensity": null, "raman_active": true, "kinetic_energy": "O 100%"}, {"frequency_cm-1": 616, "symmetry": "A2u (∥ c)", "relative_intensity": 6, "raman_active": false, "kinetic_energy": "O 55%, Co 39%", "motion": "stretches Co–O"}]}, "structure": {"cell": {"a": 2.807, "c": 14.002}, "sites": [["Li", "3a", 0, 0, 0], ["Co", "3b", 0, 0, 0.5], ["O", "6c", 0, 0, 0.2398]], "relaxed_in": "r²SCAN+U (U = 2.3 eV on Co)", "starting_structure": "a measured one from the Crystallography Open Database"}, "ground_state": {"method": "r²SCAN+U", "program": "dft", "energy_above_hull_meV_per_atom": 0, "magnetic_order": "none"}, "notes_on_the_results": {"notes": ["Only a few kinds of bond are examined in naming a mode's motion, so it may also stretch others. The measured lines, matched by symmetry and order, are as quoted by Ponosov et al. (arXiv:2407.08426).", "The Born charges, as means over directions and each element's atoms, are 1.31 for Li, 2.33 for Co and −1.82 for O. A line's dipole needn't follow from the mean Born charges, since their principal values run from 1.13 to 1.66 for Li, from 1.02 to 2.98 for Co and from −2.06 to −1.34 for O."]}, "run_times": {"this_property": ["r²SCAN+U DFPT Γ-point phonons, permittivity and Born charges with their ground state (4 atoms, 500 k-points, further k-points of its own for the field's response): 16 s on 4 vCPUs (AMD EPYC)."]}}